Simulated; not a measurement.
{"formula": "Th2O(PO4)2", "space_group": "Cmce", "property": "surface energy and band edges", "of": {"face": "(0 0 1)", "termination": "O, with P at 1.48 Å beneath it as cut"}, "method": {"name": "r²SCAN on a slab, with HSE06 for the band edges that are marked so", "program": "dft", "known_error": "In our tests on ten faces, ionisation energies were on average 0.4 eV off in HSE06 and 0.8 in r²SCAN, and up to 1.1 and 1.7 too low (MgO), and seven faces' affinities 0.3 and 0.4 eV off on average, and up to 0.9 and 1.2; the surface energy is untested."}, "notes": ["The band edges are the crystal's own, and leave out the face's states in the gap.", "The cut isn't flat, but goes round some atoms.", "The cut breaks 6.0 Th–O (2.30 Å) bonds per nm², for the two new faces together.", "The slab is bare and stoichiometric. A learned potential (PET-OMat) chose its cut and starting positions, from which r²SCAN relaxed it, with its middle held. A reconstruction may have been missed.", "The values leave out spin–orbit coupling.", "The remaining notes are on the crystal's structure and ground state.", "The gap in r²SCAN is typically 20 to 30% too narrow, by our tests."], "structure": {"cell": {"a": 7.219, "b": 9.266, "c": 12.915}, "sites": [["Th", "8f", 0, 0.2072, 0.0725], ["P", "8f", 0, 0.1104, 0.3595], ["O", "4a", 0, 0, 0], ["O", "8f", 0, 0.0519, 0.6236], ["O", "8f", 0, 0.1462, 0.2448], ["O", "16g", 0.167, 0.1822, 0.416]], "relaxed_in": "r²SCAN", "starting_structure": "a calculated one from the Materials Project", "slab": {"atoms": 52, "thickness_A": 25.8, "surface_cell": {"a": 5.87, "b": 5.87, "gamma": 104.2}}}, "values": {"surface_energy_J_per_m2": 0.93, "ionisation_energy_eV": 9.14, "electron_affinity_eV": 3.38, "ionisation_energy_hse06_eV": 9.97, "electron_affinity_hse06_eV": 3.02, "gap_at_face_eV": 4.56, "filled_surface_states_above_valence_top_eV": 0.97, "empty_surface_states_below_conduction_bottom_eV": 0.22, "tensile_surface_stress_averaged_over_directions_N_per_m": 1.2, "outer_atoms_move_out_from_slab_middle_A": {"O": -0.03}}, "ground_state": {"method": "r²SCAN", "program": "dft", "energy_above_hull_meV_per_atom": 9, "magnetic_order": "none"}, "run_times": {"this_property": ["The learned potential PET-OMat, first guess at the structure, which DFT may not use (26 atoms): 19 s on 4 vCPUs (AMD EPYC).", "The learned potential PET-OMat, screening and relaxations of candidate slabs, 4 runs: from 2.8 min (at most 128 atoms, 1 face) to 13 min (at most 128 atoms, 12 faces) on 16 vCPUs, summing to 26 min.", "r²SCAN relaxation in a fixed cell, 6 runs (cell with vacuum): from 34 s (26 atoms, 9 k-points, 7 steps) to 3.0 min (130 atoms, 4 k-points, 8 steps) on 16 vCPUs (Intel Xeon), summing to 8.0 min.", "r²SCAN single point, 6 runs (cell with vacuum): from 31 s (78 atoms, 2 k-points) to 2.6 min (130 atoms, 9 k-points) on 16 vCPUs (Intel Xeon), summing to 7.0 min.", "r²SCAN single point, 6 runs: from 21 s (26 atoms, 32 k-points) to 53 s (78 atoms, 2 k-points, cell with vacuum) on 4 vCPUs (Intel Xeon), summing to 3.5 min.", "r²SCAN single point with band energies, 3 runs (cell with vacuum): from 82 s (52 atoms, 16 k-points, bands at 24 k-points) to 3.2 min (130 atoms, 9 k-points, bands at 10 k-points) on 16 vCPUs (Intel Xeon), summing to 7.8 min.", "r²SCAN single point with band energies, 2 runs (26 atoms, bands at 1 k-point): 14 s (16 k-points) and 15 s (18 k-points) on 4 vCPUs (Intel Xeon).", "HSE06 single point (26 atoms, 16 k-points): 24 s on 16 vCPUs (AMD EPYC).", "HSE06 single point, 3 runs (cell with vacuum): from 57 s (26 atoms, 9 k-points) to 2.5 min (78 atoms, 2 k-points) on 16 vCPUs, summing to 4.7 min.", "Together these used 15 vCPU-hours.", "These runs were for 3 cuts of its faces together."]}}